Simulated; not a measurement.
{"formula": "AlP", "space_group": "F-43m", "property": "relaxed structure and ground state", "method": {"name": "BLYP", "program": "dft", "in_general": "The crystal is relaxed with density functional theory in a plane-wave PAW code, using BLYP, a GGA functional, with spin. DFT starts from a learned potential's guess (PET-MAD or PET-OMat) where that lies near the starting structure, and from the starting structure too where the guess goes far. A few collinear magnetic orders are tried wherever a moment survives, and the relaxation keeps the starting symmetry unless such an order lowers it. All this is at 0 K, for perfectly ordered crystals, without zero-point energy, spin–orbit coupling, a Hubbard U or long-range dispersion forces."}, "structure": {"cell": {"a": 5.562}, "sites": [["Al", "4a", 0, 0, 0], ["P", "4c", 0.25, 0.25, 0.25]], "relaxed_in": "BLYP", "starting_structure": "a measured one from the Crystallography Open Database", "before_relaxation": {"space_group": "F-43m", "cell": {"a": 5.451}, "sites": [["Al", "4a", 0, 0, 0], ["P", "4c", 0.25, 0.25, 0.25]]}}, "values": {"volume_Å3_per_atom": 21.51, "density_g_per_cm3": 2.24, "formation_energy_eV_per_atom": -0.867, "band_gap_eV": 1.93, "least_direct_gap_eV": 2.89, "magnetic_order": "none"}, "measured": ["Measured at an unlisted temperature: a = 5.451 Å (Wyckoff, Crystal Structures, volume 1, 1963; COD 9008831). That cell is probably in the old kX units, and so may be 0.2% too short. The relaxed volume is 6.2% larger."], "notes_on_the_results": {"notes": ["Relaxed AlP: space group F-43m, 2 atoms in the primitive cell, 21.51 Å³ per atom, 2.24 g/cm³", "Neighbours: Al has 4 P at 2.41 Å [AlP₄ tetrahedron]. P has 4 Al at 2.41 Å. The shortest Al–Al distance is 3.93 Å.", "Formation energy: −0.867 eV per atom, from fcc Al (space group Fm-3m) and black P (space group Cmce; measured enthalpies start from red P or else from white P, which lies higher).", "Magnetism: no moments survive from a start with parallel spins.", "Band gap (BLYP): 1.93 eV, indirect, from Γ to X. The least direct gap is 2.89 eV, at Γ."]}, "run_times": {"this_calculation": ["The learned potential PET-MAD, first guess at the structure, which DFT may not use (2 atoms): 13 s on 4 vCPUs (AMD EPYC).", "BLYP single point, 2 runs (2 atoms): 1 s (6×6×6 k-mesh, spin-polarised) and 1 s (1,024 k-points) on 4 vCPUs (Intel Xeon).", "BLYP relaxation (2 atoms, 6×6×6 k-mesh, 5 steps): 2 s on 4 vCPUs (Intel Xeon).", "BLYP single point with band energies, 4 runs (2 atoms, 6×6×6 k-mesh): from 1 s (bands at 11 k-points) to 2 s (bands at 18 k-points) on 4 vCPUs (Intel Xeon), summing to 6 s.", "Together these used 92 vCPU-seconds."]}}